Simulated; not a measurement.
{"material": "amorphous SiO₂/largely crystalline HfO₂ with an oxide layer of 50% Ga and 50% Sn, at 3.6×10¹⁴ cations/cm²", "family": "thinner and thicker dipole layers between amorphous silica and largely crystalline hafnia", "design": {"dopant": "Sn", "codopant": "Ga", "share": 50, "cations": 4}, "added_cations_1e14_per_cm2": {"Ga": 1.81, "Sn": 1.81}, "method": "Learned potentials made this structure. NEP89 quenched the two films, and PET-MAD relaxed them, and then, with every mass set to 25 u, melted the middle of the stack at 5000 K, held it at 3200 K for 4.5 ps, cooled it to 1400 K in 9 ps and then to 100 K, and relaxed it. r²SCAN at 500 eV (PAW, Γ point, dipole correction) then relaxed it for up to 12 steps, towards 0.12 eV/Å. Atoms tagged 0 stayed where the potentials put them, and those tagged 2 moved as one body. The undoped stacks' and crystalline oxides' values were calculated beforehand in the DFT code, with the same PAW files. A threshold shift is the vacuum step of a blank, which is the same stack with a layer of HfO₂, less this stack's. The blank's layer has as many cations as this one. What HSE06 adds to the blank is taken from a blank with eight. No cell was tested for whether bonds still join the silica to the hafnia.", "check_against_measurements": "At this dose the method failed its check. With La, Al and Y, mean shifts from the blank were 0.165 V off, where predicting no shift gives 0.166, though the three came out in the measured order. From the stack with no layer, which wasn't the check's zero, they were 0.05 V off. The measured values were interpolated or scaled from other doses, and the other elements and quantities are unchecked at this one. No measured shift was compared for Ga. No measured shift was compared for Sn.", "limits": "There is no silicon channel, gate metal or fixed charge, and the layer was put at the interface by hand. The potentials have no explicit long-range electrostatics. PET-MAD's energies favour large dipoles more than r²SCAN's do, so it probably exaggerates differences between layers. The slab's free faces can set its gap. The melt's height is fixed by an assumed volume for each oxide, which the added thickness mostly repeats.", "note": "This is one small glass. Its step scatters from glass to glass by 0.6 to 1.2 V, depending on the layer, so only the mean of many is a prediction. A state's shares are as the DFT code divides it among the atoms, and another division would give other shares.", "zero_of_the_shifts": "The blank only adds HfO₂ to HfO₂, which should shift nothing, yet its vacuum step lies 0.21 ± 0.05 V from that of the stack with no layer, for an unknown cause. So the zero of these shifts is unsure by about that much, and those from the blank were mostly more negative than the measured ones.", "threshold_shift_of_all_cells_V": {"mean": 0.028, "standard_error": 0.079, "cells": 119, "mean_from_the_stack_with_no_layer": 0.277}, "r2SCAN": {"vacuum_step_hafnia_less_silica_eV": -2.225, "slab_gap_eV": 3.232, "highest_filled_state_shares": {"O": 0.97, "Si": 0.01, "Hf": 0.02, "Sn": 0.01, "Ga": 0.0}, "lowest_empty_state_shares": {"O": 0.52, "Si": 0.01, "Hf": 0.15, "Sn": 0.31, "Ga": 0.01}, "threshold_shift_V": 1.562, "largest_force_left_eV_per_angstrom": 0.054, "dopants": {"Ga": {"effective_coordination_number": 3.91, "oxygen_bond_angstrom": 1.841, "share_of_its_oxygens_on_Si": 0.29, "share_of_its_oxygens_on_Hf": 0.71}, "Sn": {"effective_coordination_number": 4.52, "oxygen_bond_angstrom": 2.017, "share_of_its_oxygens_on_Si": 0.22, "share_of_its_oxygens_on_Hf": 0.78}}, "Si_O_Si_bridges": 46, "oxygens_on_one_Si": 4, "O_O_bonds": 0}, "structure_from_the_learned_potentials": {"cell_angstrom": [10.5, 10.5, 28.0], "elements": "O Si Si O Si Si O O O O O O O O Si Si O Si O O Si O Si O O O O O O O O O Si Si Si Si O Si O O O O O O O O O Si Si Si O O Si O Si Si Si O O Si O Si O O O O O O O O Si O O O O Hf O Hf Hf O O Hf O O Hf O O O O O O O O O Hf O O O O Hf Hf O Hf Hf Hf O O Hf O Hf O O Hf Hf Hf O Hf O Hf Hf O Hf O O O O O O O O O O O O Hf O O Hf O O Hf Hf O O Sn O O O O Ga O O O Sn Ga", "tags": "00111101010010011110101010000111100000111001111110000100010111100000100121211221211121122222111212121221122221222221121211111112212111122221121211111111111", "positions_angstrom": [[3.792, 8.636, 7.846], [7.759, 6.128, 6.113], [0.096, 1.396, 9.582], [5.894, 7.753, 12.82], [0.288, 8.712, 9.234], [2.33, 9.538, 11.26], [2.529, 9.743, 5.916], [4.032, 4.67, 9.9], [0.84, 8.974, 7.72], [9.791, 7.391, 9.199], [9.82, 1.981, 8.248], [0.315, 0.647, 6.228], [1.495, 8.477, 10.33], [5.934, 2.507, 5.822], [5.158, 8.145, 8.587], [6.294, 0.945, 12.343], [8.325, 3.706, 12.055], [3.052, 1.187, 9.309], [5.264, 2.147, 12.793], [5.305, 6.587, 8.204], [1.127, 1.036, 13.258], [7.894, 6.068, 7.724], [4.491, 5.005, 11.413], [7.062, 10.428, 5.776], [6.718, 3.046, 9.878], [6.581, 5.103, 5.664], [7.075, 1.338, 7.974], [5.059, 8.904, 5.539], [7.426, 7.683, 5.704], [5.162, 8.293, 10.208], [3.444, 8.855, 12.205], [6.129, 0.727, 10.7], [7.412, 4.205, 10.798], [0.003, 4.905, 6.251], [1.467, 10.311, 7.001], [2.9, 5.617, 6.046], [6.392, 8.9, 7.844], [5.436, 4.038, 6.13], [3.925, 3.305, 14.916], [3.939, 6.474, 11.639], [9.592, 1.965, 10.685], [0.161, 3.307, 6.098], [8.515, 2.015, 5.925], [6.128, 4.98, 11.455], [1.254, 10.425, 12.082], [1.656, 1.963, 10.008], [3.659, 4.045, 12.419], [9.059, 2.261, 12.155], [6.133, 1.62, 9.293], [7.073, 1.446, 6.356], [10.377, 5.223, 7.85], [4.625, 1.343, 8.554], [3.629, 8.592, 6.21], [8.49, 5.102, 9.955], [6.535, 8.962, 6.205], [9.963, 1.967, 6.628], [4.356, 5.309, 8.469], [2.568, 1.788, 13.323], [9.2, 5.596, 5.53], [3.876, 2.747, 13.373], [3.277, 0.001, 10.35], [4.695, 7.894, 11.764], [10.317, 10.258, 9.6], [1.372, 5.433, 5.578], [4.016, 4.548, 5.458], [2.956, 5.472, 7.671], [5.168, 4.098, 7.745], [2.117, 0.875, 8.075], [2.601, 4.107, 16.905], [3.246, 7.139, 5.638], [9.157, 5.873, 8.703], [7.879, 1.248, 12.59], [4.343, 7.506, 22.542], [10.381, 2.108, 13.094], [0.845, 10.321, 22.497], [6.025, 0.37, 18.509], [4.758, 9.21, 18.704], [0.845, 3.701, 21.007], [4.345, 8.952, 21.02], [8.312, 3.712, 15.048], [6.097, 5.116, 20.525], [2.738, 5.565, 18.448], [7.634, 6.52, 18.655], [6.199, 6.137, 16.621], [4.344, 3.7, 21.009], [5.414, 0.813, 16.519], [2.381, 9.262, 17.0], [6.096, 10.366, 20.535], [0.844, 5.066, 22.482], [7.842, 10.32, 22.496], [7.847, 5.067, 22.482], [2.595, 5.115, 20.526], [7.962, 3.978, 18.749], [9.891, 1.597, 16.788], [2.543, 0.092, 18.369], [7.842, 2.262, 22.538], [9.852, 9.447, 16.783], [7.842, 7.507, 22.54], [7.846, 1.274, 18.351], [6.093, 6.362, 22.112], [9.461, 5.333, 15.127], [4.342, 2.26, 22.54], [0.845, 8.954, 21.022], [0.937, 2.779, 17.431], [8.106, 2.752, 16.726], [2.595, 2.586, 20.724], [9.595, 7.84, 20.73], [7.844, 8.954, 21.021], [9.593, 10.366, 20.54], [6.136, 4.95, 18.311], [6.093, 7.839, 20.729], [2.594, 10.367, 20.537], [9.594, 6.361, 22.112], [9.593, 1.119, 22.121], [2.594, 6.362, 22.112], [0.727, 9.22, 18.944], [9.498, 5.571, 18.457], [0.844, 2.263, 22.536], [9.572, 0.119, 18.429], [6.094, 1.115, 22.119], [2.336, 6.606, 16.673], [0.872, 7.997, 17.26], [4.324, 6.166, 14.44], [4.264, 1.341, 18.702], [0.95, 4.03, 18.948], [6.141, 3.351, 16.994], [0.809, 1.245, 18.781], [9.593, 2.587, 20.726], [4.348, 10.318, 22.494], [4.611, 6.5, 18.568], [4.345, 5.066, 22.482], [9.79, 6.65, 16.686], [0.872, 6.574, 18.763], [2.462, 1.548, 16.874], [6.164, 7.821, 17.913], [9.595, 5.115, 20.524], [6.092, 2.587, 20.726], [7.843, 3.702, 21.007], [2.595, 7.841, 20.73], [4.301, 3.957, 18.759], [4.227, 2.589, 16.991], [2.594, 1.117, 22.119], [7.547, 9.245, 18.732], [0.844, 7.507, 22.541], [6.16, 6.926, 14.649], [5.934, 10.308, 13.425], [6.242, 8.621, 15.927], [0.706, 0.201, 14.573], [8.056, 6.466, 14.355], [6.324, 10.366, 15.188], [9.805, 4.129, 16.976], [0.897, 5.117, 14.535], [7.922, 0.797, 15.471], [2.762, 5.283, 15.154], [9.662, 0.232, 15.445]]}, "structure_after_r2SCAN": {"cell_angstrom": [10.5, 10.5, 28.0], "elements": "O Si Si O Si Si O O O O O O O O Si Si O Si O O Si O Si O O O O O O O O O Si Si Si Si O Si O O O O O O O O O Si Si Si O O Si O Si Si Si O O Si O Si O O O O O O O O Si O O O O Hf O Hf Hf O O Hf O O Hf O O O O O O O O O Hf O O O O Hf Hf O Hf Hf Hf O O Hf O Hf O O Hf Hf Hf O Hf O Hf Hf O Hf O O O O O O O O O O O O Hf O O Hf O O Hf Hf O O Sn O O O O Ga O O O Sn Ga", "tags": "00111101010010011110101010000111100000111001111110000100010111100000100121211221211121122222111212121221122221222221121211111112212111122221121211111111111", "positions_angstrom": [[3.792, 8.636, 7.846], [7.759, 6.128, 6.113], [0.148, 1.4, 9.559], [5.984, 7.796, 12.756], [0.296, 8.706, 9.231], [2.368, 9.505, 11.209], [2.529, 9.743, 5.916], [4.051, 4.686, 9.907], [0.84, 8.974, 7.72], [9.784, 7.395, 9.201], [9.82, 1.981, 8.248], [0.315, 0.647, 6.228], [1.52, 8.44, 10.304], [5.934, 2.507, 5.822], [5.158, 8.145, 8.587], [6.357, 0.919, 12.215], [8.354, 3.689, 12.04], [3.071, 1.181, 9.296], [5.306, 2.138, 12.548], [5.305, 6.587, 8.204], [1.212, 1.017, 13.166], [7.894, 6.068, 7.724], [4.529, 5.032, 11.405], [7.062, 10.428, 5.776], [6.712, 3.024, 9.901], [6.581, 5.103, 5.664], [7.075, 1.338, 7.974], [5.059, 8.904, 5.539], [7.426, 7.683, 5.704], [5.181, 8.307, 10.198], [3.474, 8.858, 12.196], [6.207, 0.638, 10.6], [7.429, 4.192, 10.792], [0.003, 4.905, 6.251], [1.467, 10.311, 7.001], [2.9, 5.617, 6.046], [6.392, 8.9, 7.844], [5.436, 4.038, 6.13], [4.141, 3.204, 14.787], [3.98, 6.498, 11.654], [9.683, 2.011, 10.671], [0.161, 3.307, 6.098], [8.515, 2.015, 5.925], [6.163, 4.991, 11.454], [1.284, 10.416, 11.99], [1.711, 1.973, 10.003], [3.688, 4.077, 12.413], [9.113, 2.257, 12.127], [6.138, 1.612, 9.268], [7.073, 1.446, 6.356], [10.377, 5.223, 7.85], [4.625, 1.343, 8.554], [3.629, 8.592, 6.21], [8.501, 5.085, 9.948], [6.535, 8.962, 6.205], [9.963, 1.967, 6.628], [4.356, 5.309, 8.469], [2.638, 1.787, 13.203], [9.2, 5.596, 5.53], [3.968, 2.71, 13.245], [3.31, -0.036, 10.298], [4.74, 7.917, 11.748], [10.354, 10.264, 9.602], [1.372, 5.433, 5.578], [4.016, 4.548, 5.458], [2.956, 5.472, 7.671], [5.168, 4.098, 7.745], [2.117, 0.875, 8.075], [2.831, 4.12, 16.713], [3.246, 7.139, 5.638], [9.157, 5.873, 8.703], [7.934, 1.217, 12.492], [4.6, 7.537, 22.348], [10.423, 2.056, 13.091], [1.103, 10.351, 22.303], [6.26, 0.404, 18.331], [5.002, 9.23, 18.537], [1.102, 3.731, 20.813], [4.603, 8.983, 20.826], [8.498, 3.737, 14.873], [6.354, 5.146, 20.332], [2.983, 5.586, 18.248], [7.899, 6.535, 18.486], [6.509, 6.134, 16.455], [4.602, 3.73, 20.815], [5.611, 0.811, 16.363], [2.624, 9.267, 16.797], [6.354, 10.396, 20.342], [1.101, 5.097, 22.288], [8.1, 10.35, 22.302], [8.104, 5.098, 22.288], [2.852, 5.145, 20.332], [8.222, 3.998, 18.56], [10.109, 1.592, 16.607], [2.793, 0.092, 18.174], [8.1, 2.293, 22.344], [10.047, 9.426, 16.634], [8.1, 7.538, 22.347], [8.087, 1.294, 18.19], [6.351, 6.393, 21.918], [9.679, 5.338, 14.93], [4.6, 2.291, 22.346], [1.102, 8.984, 20.828], [1.164, 2.774, 17.249], [8.333, 2.763, 16.54], [2.853, 2.616, 20.531], [9.852, 7.87, 20.536], [8.102, 8.984, 20.827], [9.851, 10.397, 20.346], [6.387, 4.957, 18.132], [6.351, 7.87, 20.535], [2.851, 10.397, 20.344], [9.851, 6.391, 21.918], [9.85, 1.149, 21.927], [2.852, 6.392, 21.918], [0.994, 9.25, 18.747], [9.76, 5.574, 18.259], [1.102, 2.293, 22.343], [9.804, 0.136, 18.253], [6.351, 1.145, 21.925], [2.565, 6.607, 16.459], [1.11, 8.018, 17.062], [4.618, 6.026, 14.344], [4.512, 1.365, 18.552], [1.185, 4.059, 18.747], [6.377, 3.342, 16.845], [1.042, 1.271, 18.604], [9.851, 2.618, 20.533], [4.606, 10.349, 22.3], [4.863, 6.517, 18.362], [4.603, 5.096, 22.288], [10.04, 6.643, 16.484], [1.126, 6.612, 18.57], [2.702, 1.552, 16.721], [6.431, 7.838, 17.754], [9.853, 5.145, 20.331], [6.35, 2.617, 20.532], [8.1, 3.732, 20.814], [2.852, 7.871, 20.536], [4.528, 3.988, 18.573], [4.463, 2.598, 16.826], [2.852, 1.148, 21.926], [7.8, 9.268, 18.562], [1.102, 7.537, 22.347], [6.396, 6.91, 14.51], [5.965, 10.329, 13.325], [6.478, 8.62, 15.774], [0.894, 0.152, 14.487], [8.288, 6.5, 14.151], [6.499, 10.364, 15.04], [10.037, 4.127, 16.773], [1.116, 5.108, 14.342], [8.104, 0.788, 15.319], [2.969, 5.267, 14.96], [9.826, 0.204, 15.3]]}, "run_times": ["melt and quench of 2 cells with the learned potential PET-MAD, 64 runs (155 atoms): 1,915 to 4,981 s each on 4 vCPUs (AMD EPYC, Intel Xeon).", "r²SCAN relaxation, 128 runs (155 atoms): 108 to 999 s each on 16 vCPUs (AMD EPYC, Intel Xeon).", "HSE06 single point, 4 runs (155 atoms): 549 to 798 s each on 16 vCPUs (AMD EPYC, Intel Xeon)."]}